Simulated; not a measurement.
{"formula": "PrPdAl", "space_group": "P-62m", "property": "Bader charges", "method": {"name": "r²SCAN, with Bader's analysis of the density", "program": "our DFT code", "known_error": "In our tests on ten compounds of lanthanides with 4f in the core, our DFT code's charge on the lanthanide was 0.03 to 0.08 e higher than VASP's, and no other element's differed by more."}, "notes": ["Sites are numbered by element in the order of the structure's list, and are given only where an element's atoms differ by 0.05 e or more.", "A Bader charge is not an oxidation state: in a salt it's usually smaller, and in an alloy it also counts how the atoms share the space.", "Our own script averages the atoms' charges, and gives any maximum of the density on a bond between two like atoms of a non-metal or metalloid to those atoms.", "Electrons between the atoms, as in an electride, count as an atom's unless the density has a maximum there.", "The remaining notes are on the crystal's structure and ground state.", "A real form can lie above another if it is made at high pressure or temperature. DFT can also misrank two forms, as r²SCAN puts rutile above anatase, and hcp Co above bcc.", "Pr is calculated as trivalent, with its 4f electrons held in the core, so their moment and levels are left out. Its PAW file is pslibrary's, regenerated with an added f projector that was set by agreement with VASP."], "caution": "The crystal's structure or ground state is in some doubt; see the notes after the results.", "values": {"mean_charges_e": {"Pr": 1.41, "Pd": -1.96, "Al": 0.54}, "charges_of_unlike_sites_e": {"Pd1": -2.66, "Pd2": -1.6}, "mean_basin_volumes_Å3": {"Pr": 20.9, "Pd": 27.7, "Al": 16.0}}, "structure": {"cell": {"a": 7.249, "c": 4.252}, "sites": [["Pr", "3f", 0.421, 0, 0], ["Pd", "1a", 0, 0, 0], ["Pd", "2d", "1/3", "2/3", 0.5], ["Al", "3g", 0.775, 0, 0.5]], "relaxed_in": "r²SCAN", "starting_structure": "a calculated one from the Materials Project"}, "ground_state": {"method": "r²SCAN", "program": "our DFT code", "energy_above_hull_meV_per_atom": 8, "magnetic_order_without_4f_moments": "none"}, "notes_on_the_results": {"notes": ["The remaining notes are on the crystal's structure and ground state.", "The crystal lies 8 meV per atom above another structure of this formula, one built by analogy with a form of PrPtAl, in space group Pnma."]}, "run_times": {"this_property": ["Our DFT code, r²SCAN single point with Bader charges (9 atoms, 588 k-points): 51 s on 4 vCPUs (AMD EPYC)."]}}